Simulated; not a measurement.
{"material": "amorphous Al₇₆Si₁₉Zr₅ oxide", "family": "silicate glasses and oxynitrides", "design": {"base": "Al", "second": "Si", "second_percent": 19, "third": "Zr", "third_percent": 5, "fourth": null, "fourth_percent": 0, "nitrogen": 0}, "nominal_atomic_percent": {"Al": 29.01, "O": 61.83, "Si": 7.25, "Zr": 1.91}, "method": "One cell of this glass, which learned potentials quenched from the melt and DFT then relaxed. One cell's values scatter about the glass's. Springs kept the hot anions from pairing. So fast a quench leaves more disorder than a real glass has, and the composition may really crystallise or unmix. VASP then calculated the cells in r²SCAN+rVV10 at one k-point, without spin. A cell counts as relaxed if no force is over 0.15 eV/Å. A learned potential proposes how the ions follow a strain or a field, and directions in which it slides are pinned. That can leave one cell's modulus a fifth too high. The moduli are Voigt's averages, an upper bound. Neighbours are counted within 1.32 times the cation's usual distance to its three nearest anions, and their means are over the cations. The mean bond length averages each kind of bond's median. The formation energy is from the elements' crystals and molecules, whose runs had their own cutoff and k-meshes, with no correction. The electrons' responses are plain r²SCAN's. The spectrum is of independent electrons on a finer mesh, with the empty bands raised by HSE06's shift. Tauc's line is fitted where α is 30,000 to 200,000 per cm, and no gap is given where it ends well below the cells' lowest transitions. The index is at 633 nm, from ε∞ in a finite field, with that spectrum's dispersion.", "check_against_measurements": {"summary": "Against measurements on dense films and bulk glasses of oxides and oxynitrides, this method's mean error, and its root-mean-square error in a change, were: density 1% low and 5% (45 cases); Young's modulus 18% low and 21% (29 cases); index 1% high and 3% (34 cases); dielectric constant κ 3% low and 37% (76 cases); Tauc gap 13% low and 23% (31 cases, and 1 with no value). Over amorphous materials of all sorts, they were 1% high and 2% for 50 bond lengths, and 1% high and 13% for 53 coordination numbers. No formation energy or thermal conductivity was compared.", "properties": {"density": {"bar": "met", "least_change_taken_as_resolved": "12%"}, "Young's modulus": {"bar": "missed, with an error in a change of 21% (23% among films), against a bar of 11% and 64% for predicting no change", "least_change_taken_as_resolved": "26%"}, "refractive index": {"bar": "missed, with an error in a change of 4.1% among films, against a bar of 3.5% and 19% for predicting no change", "least_change_taken_as_resolved": "7%"}, "dielectric constant κ": {"bar": "missed, with an error in a change of 37% (45% among films), against a bar of 15% and 90% for predicting no change", "least_change_taken_as_resolved": "45%"}, "Tauc gap": {"bar": "missed, with an error in a change of 23%, against a bar of 9% and 39% for predicting no change", "least_change_taken_as_resolved": "26%"}, "mean bond length": {"bar": "missed, with an error in a change of 2.7% among films, against a bar of 2% and 22% for predicting no change", "least_change_taken_as_resolved": "4%"}, "mean coordination number": {"bar": "missed, with an error in a change of 13% (15% among films), against a bar of 10% and 69% for predicting no change", "least_change_taken_as_resolved": "17%"}}}, "atoms_in_the_cell": {"Al": 28, "O": 60, "Si": 7, "Zr": 2}, "density_g_per_cm3": 3.092, "youngs_modulus_gpa": 128.529, "mean_coordination": 4.486, "mean_bond_length_angstrom": 1.799, "formation_energy_ev_per_atom": -3.183, "static_dielectric_constant": 7.526, "refractive_index": 1.658, "tauc_gap_ev": 5.747, "bulk_modulus_gpa": 89.195, "shear_modulus_gpa": 51.01, "electronic_dielectric_constant": 2.707, "hse06_gap_between_levels_at_gamma_ev": 5.671, "failures": [], "structure_from_the_learned_potential": {"cubic_cell_side_angstrom": 10.39, "positions_angstrom": {"Al": [[7.567, 0.275, 6.798], [9.232, 0.712, 9.464], [10.034, 6.309, 9.797], [1.546, 4.553, 7.962], [3.982, 9.466, 9.9], [2.45, 6.003, 3.024], [8.636, 9.814, 1.833], [9.653, 5.213, 1.924], [6.798, 4.369, 3.233], [0.644, 0.082, 2.971], [3.632, 4.834, 0.053], [4.76, 6.918, 1.16], [7.636, 7.073, 1.624], [9.539, 6.384, 7.029], [0.663, 7.618, 1.601], [4.425, 1.888, 9.471], [6.102, 1.582, 1.793], [2.1, 7.042, 8.753], [2.929, 1.682, 1.261], [1.667, 0.749, 5.368], [4.88, 10.034, 5.335], [0.135, 3.016, 10.374], [6.377, 8.83, 3.208], [7.181, 2.597, 9.141], [2.926, 8.815, 6.938], [1.101, 3.048, 2.935], [7.08, 9.193, 9.435], [8.779, 2.293, 3.344]], "O": [[1.003, 1.615, 6.668], [1.146, 9.115, 6.995], [8.922, 2.467, 5.044], [7.894, 5.412, 2.352], [6.928, 7.586, 10.335], [2.408, 0.063, 2.284], [9.336, 4.876, 6.239], [4.038, 8.578, 1.073], [1.293, 1.624, 3.873], [1.259, 2.368, 1.273], [7.004, 4.213, 4.984], [7.182, 2.69, 2.708], [0.035, 9.225, 1.859], [6.535, 6.607, 6.945], [0.555, 0.692, 9.174], [9.386, 0.828, 2.667], [6.072, 0.854, 5.95], [3.346, 5.879, 1.483], [1.11, 7.299, 10.26], [7.204, 8.999, 7.57], [9.338, 6.869, 1.003], [2.038, 4.533, 6.334], [3.258, 6.135, 4.545], [10.231, 4.711, 0.264], [5.524, 9.833, 9.348], [3.6, 0.631, 0.11], [7.836, 0.965, 8.402], [4.218, 2.69, 4.871], [7.515, 3.176, 7.155], [2.682, 5.341, 9.085], [0.567, 6.054, 8.136], [5.11, 4.447, 2.966], [0.986, 3.115, 8.78], [0.675, 9.745, 4.621], [2.573, 3.967, 3.125], [5.454, 2.671, 8.289], [5.931, 7.253, 2.382], [3.078, 1.539, 8.259], [3.008, 8.594, 8.775], [3.573, 3.12, 0.168], [2.781, 6.971, 6.962], [8.06, 8.399, 2.7], [8.471, 9.808, 0.015], [4.554, 9.396, 3.56], [4.344, 2.001, 2.405], [6.079, 1.939, 0.104], [3.163, 10.277, 5.734], [9.667, 7.65, 5.89], [8.714, 6.646, 8.615], [4.557, 4.892, 6.591], [0.716, 6.034, 2.576], [5.049, 5.887, 10.136], [6.735, 10.386, 2.257], [9.862, 3.638, 2.801], [2.265, 7.91, 2.728], [6.545, 8.753, 5.013], [4.75, 8.691, 6.596], [9.119, 10.217, 6.216], [7.33, 4.337, 9.519], [8.964, 2.267, 10.218]], "Si": [[4.077, 3.315, 3.413], [8.339, 3.706, 5.87], [10.269, 9.133, 5.969], [6.289, 8.114, 6.511], [3.197, 5.635, 6.061], [3.315, 9.12, 2.494], [1.486, 1.585, 8.179]], "Zr": [[6.75, 6.006, 8.915], [5.509, 3.16, 6.37]]}}, "structure_relaxed_by_dft": {"cubic_cell_side_angstrom": 10.4, "positions_angstrom": {"Al": [[7.598, 0.289, 6.787], [9.224, 0.717, 9.442], [10.035, 6.296, 9.808], [1.543, 4.555, 7.981], [3.997, 9.471, 9.913], [2.443, 6.011, 3.034], [8.64, 9.833, 1.814], [9.658, 5.209, 1.941], [6.794, 4.373, 3.218], [0.64, 0.077, 2.971], [3.62, 4.843, 0.061], [4.755, 6.918, 1.159], [7.644, 7.063, 1.616], [9.551, 6.381, 7.027], [0.651, 7.625, 1.594], [4.423, 1.917, 9.49], [6.1, 1.583, 1.796], [2.095, 7.057, 8.764], [2.931, 1.674, 1.264], [1.689, 0.748, 5.367], [4.904, 10.048, 5.336], [0.132, 3.008, 10.396], [6.386, 8.846, 3.195], [7.182, 2.608, 9.182], [2.948, 8.827, 6.949], [1.097, 3.045, 2.943], [7.103, 9.094, 9.444], [8.769, 2.284, 3.378]], "O": [[1.024, 1.625, 6.661], [1.166, 9.12, 6.998], [8.84, 2.458, 5.093], [7.905, 5.419, 2.362], [6.965, 7.513, 10.33], [2.404, 0.062, 2.277], [9.384, 4.9, 6.175], [4.028, 8.58, 1.076], [1.289, 1.619, 3.877], [1.257, 2.361, 1.278], [6.989, 4.244, 4.969], [7.182, 2.69, 2.711], [0.028, 9.236, 1.852], [6.575, 6.627, 6.933], [0.539, 0.677, 9.157], [9.383, 0.822, 2.692], [6.094, 0.873, 5.958], [3.335, 5.889, 1.488], [1.097, 7.307, 10.262], [7.239, 9.029, 7.573], [9.352, 6.865, 1.006], [2.06, 4.53, 6.359], [3.271, 6.116, 4.55], [10.238, 4.703, 0.28], [5.557, 9.753, 9.372], [3.637, 0.63, 0.116], [7.881, 1.073, 8.338], [4.225, 2.739, 4.874], [7.489, 3.393, 7.22], [2.667, 5.35, 9.105], [0.563, 6.054, 8.14], [5.113, 4.458, 2.925], [0.972, 3.116, 8.796], [0.703, 9.747, 4.619], [2.566, 3.972, 3.119], [5.465, 2.683, 8.302], [5.936, 7.266, 2.369], [3.076, 1.555, 8.286], [3.018, 8.602, 8.786], [3.57, 3.127, 0.183], [2.793, 6.983, 6.972], [8.064, 8.409, 2.674], [8.461, 9.813, 10.378], [4.558, 9.402, 3.556], [4.348, 2.001, 2.409], [6.076, 1.918, 0.101], [3.184, 10.29, 5.742], [9.692, 7.652, 5.894], [8.708, 6.588, 8.615], [4.581, 4.924, 6.64], [0.708, 6.044, 2.59], [5.035, 5.895, 10.137], [6.739, 0.001, 2.255], [9.861, 3.629, 2.832], [2.261, 7.916, 2.746], [6.552, 8.785, 5.005], [4.775, 8.707, 6.606], [9.145, 10.219, 6.205], [7.324, 4.319, 9.669], [8.977, 2.248, 10.252]], "Si": [[4.08, 3.332, 3.4], [8.32, 3.764, 5.877], [10.302, 9.135, 5.967], [6.32, 8.134, 6.513], [3.213, 5.642, 6.078], [3.311, 9.127, 2.496], [1.48, 1.59, 8.184]], "Zr": [[6.74, 5.924, 8.903], [5.514, 3.185, 6.382]]}}, "run_times": ["melt and quench on the learned potential PET-MAD-S 1.6 (with VASP's single points, to correct its pressure), 6 runs (97 to 102 atoms): 4,416 to 7,203 s each on 4 vCPUs (AMD EPYC, Intel Xeon).", "r²SCAN+rVV10 relaxation in VASP, 6 runs (97 to 102 atoms): 290 to 668 s each on 16 vCPUs (AMD EPYC).", "r²SCAN response to a field in VASP, 4 runs (97 to 102 atoms): 441 to 1,284 s each on 16 vCPUs (AMD EPYC, Intel Xeon).", "r²SCAN+rVV10 force constants in VASP, 4 runs (97 to 102 atoms): 243 to 877 s each on 16 vCPUs (AMD EPYC, Intel Xeon).", "r²SCAN+rVV10 elastic constants in VASP, 6 runs (97 to 102 atoms): 674 to 916 s each on 16 vCPUs (AMD EPYC, Intel Xeon).", "HSE06 levels in VASP, 4 runs (97 to 102 atoms): 68 to 135 s each on 16 vCPUs (AMD EPYC, Intel Xeon).", "r²SCAN optical spectrum in VASP, 4 runs (97 to 102 atoms): 225 to 806 s each on 16 vCPUs (AMD EPYC, Intel Xeon)."]}